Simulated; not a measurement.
{"formula": "Hg2Cd3SeS4", "space_group": "I-4m2", "property": "barrier to an ion's migration", "of": {"ion": "Cd", "charge": 2, "mechanism": "vacancy", "path": "the easiest"}, "method": {"name": "HSE06 in a supercell, on paths from nudged elastic bands in the learned potential PET-MAD", "program": "The DFT code, with UPET 0.3.1 and ASE 3.30 for the paths", "known_error": "In our tests on 21 barriers of charged defects in insulators, nearly all of them vacancies, HSE06 missed the measured one by 0.16 eV on average and was too low in 17, where r²SCAN missed by 0.13 eV."}, "notes": ["The barrier is the least energy, above the lowest form of one isolated vacancy, at which the hops that were found join into an endless path. The energy to make the vacancy, its binding to other defects, and zero-point motion are left out.", "The potential's own figures and the size corrections come from structures that the learned potential PET-MAD relaxed and DFT didn't. The potential was trained on r²SCAN, and has no notion of charge.", "Each energy has its own size correction, for the strain between the defect and its periodic copies, which the potential finds in a cell of 180 atoms.", "HSE06 samples the supercell's whole zone with a mesh of 4 k-points.", "The limiting hop is that of DFT's path, and needn't be the one that sets the potential's own barrier.", "An element's sites are numbered in the order in which the structure lists them.", "The search follows a limited number of forms and hops, and can miss a lower path.", "Fixed settings of the search for hops, unless a run says otherwise: BFGS relaxes the defect's forms to 0.015 eV/Å or for 150 steps, whichever comes first. Each hop is first relaxed halfway along, in up to 5 of the roomiest ways past the atoms in between. Only hops that may bear on a barrier, and a few more, get a band, by one of those ways. Another way gets one only if its middle lies below that band's top, so a lower way can be missed. A band starts with 5 to 9 images between its ends, and has springs of 1 eV/Å² and the improved tangent. FIRE moves it to 0.3 eV/Å or for 25 steps, and then, with its top image climbing and looser limits for the others, to 0.04 eV/Å or for 80 steps. A band that passes a resting place is split there. A top image that hasn't settled is then moved on its own, by BFGS. A hop is given up if its ends relax to other places, if over 0.12 eV/Å is left on its top image, or if an atom jumps over 2.2 Å between images. In a larger cell BFGS relaxes each form and saddle to 0.01 eV/Å or for 110 steps, with a saddle kept from moving along its unstable mode, or along its band if none is found. It counts as lost there if its fastest atom's distance to one of its 4 nearest neighbours changes by over 0.3 Å. Any band still running 120 minutes into the search is stopped, and so is any relaxation at 180 minutes.", "Fixed settings of the denser bands in PET-MAD: up to 12 hops that still have no saddle, and may decide the easiest path or the barrier that was asked for, get such bands from two starts, and keep the lower. Those have 7 to 35 images between their ends, whatever number the run has set, and springs of 5 eV/Å². FIRE moves them whole for up to 250 steps, and only then do their top images climb, by BFGS. They are given up 220 minutes into the search, and in this potential the search's other two limits on time are 180 minutes longer than usual.", "Fixed settings of DFT's correction of a hop: it takes up to 10 quasi-Newton steps, which start from the potential's force constants and move no atom over 0.2 Å. They end once the next is predicted to change the energy by under 0.02 eV, or 0.06 after the last that is allowed, and that change is added. A saddle whose first forces reach 0.15 eV/Å (rms) is also tested by a step off it, if any step is left. HSE06 takes its own such steps after the semilocal functional's, from that one's geometry and force constants wherever it has settled the cell.", "The values leave out spin–orbit coupling."], "caution": "The crystal's structure or ground state is in some doubt; see the notes after the results.", "structure": {"cell": {"a": 4.186, "c": 29.56}, "sites": [["Hg", "4e", 0, 0, 0.1953], ["Cd", "2a", 0, 0, 0], ["Cd", "4e", 0, 0, 0.4029], ["Se", "2c", 0, 0.5, 0.25], ["S", "4f", 0, 0.5, 0.0486], ["S", "4f", 0, 0.5, 0.6455]], "relaxed_in": "r²SCAN+rVV10", "starting_structure": "a calculated one, made by putting other elements into a structure from the Materials Project or the Crystallography Open Database and relaxing it with the learned potential PET-OMat"}, "values": {"barrier_eV": 0.93, "path_crosses_the_crystal": "in the ab plane", "hops_calculated_in_DFT": [{"between": "Cd2 and Cd1", "length_Å": 4.12, "saddle_above_the_lowest_form_eV": 0.93}, {"between": "Cd2 and Cd2", "length_Å": 4.19, "direction": "along a", "saddle_above_the_lowest_form_eV": 1.01}], "neighbours_of_the_moving_ion": {"at_the_limiting_saddle": "5 S at 2.44 to 2.83 Å and 2 Cd at 3.36 to 3.41 Å", "nearest_other_atom_there": "S at 3.91 Å", "nearest_S_there_had_they_not_moved": "2.10 to 3.10 Å", "nearest_S_when_it_is_on_its_lattice_site": "4 at 2.54 Å"}, "size_correction_in_the_barrier_eV": 0.02, "by_the_learned_potential_alone": {"barrier_eV": 0.72, "energies_along_the_limiting_hop_without_size_correction_eV": [0.01, 0.1, 0.36, 0.65, 0.82, 0.84, 0.66, 0.36, 0.25], "limiting_hop_bows_by_Å": 0.7}}, "ground_state": {"method": "r²SCAN+rVV10", "program": "dft", "energy_above_hull_meV_per_atom": 20, "magnetic_order": "none"}, "notes_on_the_results": {"notes": ["The supercell has 90 atoms and repeats every 12.6 Å, with the crystal's lattice held. The vacancy is made by removing Cd²⁺, against a uniform background charge, so no polaron goes with it. The lattice is r²SCAN+rVV10's, and HSE06's own could give another barrier. Nothing is added to HSE06 for the dispersion forces that the ground state's method has. The potential has no notion of charge, so its own energies may be those of another charge.", "As the potential relaxes it, without DFT, the vacancy is lowest at Cd2. It is 0.24 eV higher at Cd1.", "For comparison, r²SCAN+rVV10 by the DFT code puts the limiting saddle 0.82 eV above the same form of the vacancy, with the same correction for the cell's size, where HSE06 has 0.93.", "On the vacancy as r²SCAN+rVV10 had relaxed it, HSE06 found forces of 0.06 eV/Å (rms), and took 1 step, which moved atoms by up to 0.12 Å. On the saddle as r²SCAN+rVV10 had relaxed it, HSE06 found forces of 0.06 eV/Å (rms), and took 1 step, which moved atoms by up to 0.12 Å.", "Of 7 candidate hops, the potential has a finished band for 4. With no correction for the cell's size, it has the limiting hop's top at 0.84 eV. The lowest hops that this calculation left to the potential are one from Cd2 to Cd2, of 4.19 Å along a, with its top at 1.04 eV; one from Cd1 to Cd1, of 4.19 Å along a, at 1.26 eV. Those with no finished band include one from Cd2 to Cd2, of 5.74 Å along c, whose roughly relaxed middle lies at 1.47 eV.", "In the supercell the potential has 0.76 eV for the saddle that limits its own easiest path, and on the same structures, with no atom moved, a second potential, PET-OMat, has 0.86 eV.", "The remaining notes are on the crystal's structure and ground state.", "In r²SCAN+rVV10, a gap as narrow as this crystal's is often half the real one, or less."]}, "run_times": {"this_property": ["HSE06 single point (10 atoms, 49 k-points): 30 s on 16 vCPUs (AMD EPYC).", "HSE06 single point, 6 runs (89 atoms, 4 k-points, charged cell): 2.6 to 4.1 min each on 32 vCPUs (AMD EPYC), summing to 19 min.", "The learned potential PET-MAD, relaxations and nudged elastic bands for a vacancy's hops, then single points of the smaller cell in PET-OMat (89 atoms, at least 4 paths, minima and saddles relaxed again with 179 atoms): 6.8 min on 16 vCPUs (AMD EPYC).", "The learned potential PET-MAD, finite-difference Hessian to precondition DFT's steps, 3 runs (89 atoms): 85 to 96 s each on 4 vCPUs (AMD EPYC), summing to 4.6 min.", "r²SCAN+rVV10 single point, 6 runs (89 atoms, 4 k-points, charged cell): 30 to 42 s each on 16 vCPUs (AMD EPYC), summing to 3.7 min.", "Together these used 13 vCPU-hours."]}}